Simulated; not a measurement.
{"material": "amorphous Hf₉₃Al₇ oxide", "nominal_atomic_percent": {"Al": 2.36, "Hf": 31.37, "O": 66.27}, "how_its_cells_were_made": "The learned potential PET-MAD-S 1.6 cooled 6 melts of about 100 atoms (starting temperature 4300 to 4500 K) at 94 to 99 K/ps, with its pressure corrected to DFT's, to 45% of their starting temperature, and then to 300 K in a few ps. VASP, in r²SCAN+rVV10 without spin, then relaxed each glass's atoms and volume at 0 K. Springs kept the hot anions from pairing. So fast a quench leaves more disorder than a real glass has, and the composition may really crystallise or unmix.", "cell": "Number 2 of 6. One cell's values scatter about the glass's.", "atoms_in_the_cell": {"Al": 2, "Hf": 31, "O": 65}, "structure": {"method": "A learned potential's quench, last relaxed in r²SCAN+rVV10 by our DFT code.", "cubic_cell_side_angstrom": 10.674, "positions_angstrom": {"Al": [[7.93, 1.46, 9.02], [7.31, 9.92, 4.91]], "Hf": [[4.87, 7.83, 6.81], [10.05, 0.0, 6.8], [3.14, 6.27, 2.33], [2.5, 0.1, 0.94], [7.65, 6.92, 4.9], [8.55, 1.27, 1.29], [10.56, 6.32, 3.68], [7.6, 4.67, 8.2], [7.18, 9.15, 8.26], [1.96, 9.27, 7.04], [2.51, 7.31, 9.81], [2.28, 1.83, 6.1], [5.19, 5.0, 5.16], [3.36, 3.15, 3.62], [3.95, 4.1, 7.87], [3.6, 9.66, 3.91], [5.51, 9.57, 0.69], [5.78, 3.39, 0.6], [8.14, 4.44, 2.63], [0.14, 3.45, 8.11], [10.26, 9.43, 10.1], [0.02, 10.22, 3.61], [0.27, 3.19, 2.69], [4.59, 0.68, 8.54], [8.5, 8.32, 1.99], [10.47, 5.89, 10.64], [2.58, 3.83, 0.09], [6.19, 2.1, 6.21], [9.86, 6.9, 7.44], [5.7, 1.2, 3.2], [5.77, 6.42, 10.54]], "O": [[8.75, 2.97, 8.27], [0.16, 8.52, 6.64], [1.49, 2.59, 4.25], [8.99, 8.47, 8.7], [10.07, 1.32, 2.88], [3.36, 8.67, 5.65], [0.2, 1.84, 6.79], [9.32, 3.14, 1.39], [7.09, 4.99, 4.36], [6.79, 7.95, 0.85], [6.34, 1.71, 8.19], [5.27, 9.83, 7.47], [4.16, 2.85, 9.75], [3.61, 1.16, 4.33], [4.28, 5.02, 3.39], [3.37, 3.85, 5.63], [10.34, 5.29, 1.85], [1.86, 10.21, 2.78], [0.01, 5.09, 7.19], [8.46, 6.49, 2.95], [3.04, 5.35, 9.2], [6.89, 0.03, 1.84], [5.52, 10.04, 4.31], [5.97, 4.71, 9.35], [1.8, 6.23, 3.76], [5.4, 2.89, 4.47], [6.04, 7.48, 8.71], [6.48, 10.29, 9.78], [7.89, 6.2, 6.98], [3.82, 8.02, 2.81], [7.17, 1.05, 4.82], [4.4, 5.84, 6.95], [7.05, 2.63, 2.36], [10.38, 8.28, 3.15], [2.16, 3.99, 2.1], [9.2, 10.21, 5.03], [4.5, 2.48, 1.94], [9.8, 4.22, 3.94], [1.54, 9.2, 0.05], [1.82, 6.21, 0.71], [0.61, 7.14, 9.1], [7.22, 2.21, 10.52], [7.6, 8.64, 3.74], [6.92, 5.06, 1.08], [4.32, 2.04, 6.94], [2.14, 3.14, 7.8], [2.79, 0.34, 7.53], [1.23, 10.57, 5.41], [7.16, 8.68, 6.26], [4.33, 5.07, 0.76], [0.49, 10.18, 8.44], [3.18, 8.07, 8.09], [9.66, 7.68, 0.46], [9.2, 0.64, 10.08], [9.62, 6.77, 5.36], [8.26, 0.24, 7.64], [5.59, 6.99, 5.1], [0.69, 4.07, 9.98], [6.22, 4.0, 6.76], [4.26, 7.77, 0.17], [3.96, 10.49, 10.24], [9.55, 10.03, 1.5], [8.97, 5.6, 9.31], [4.31, 10.55, 2.04], [1.83, 1.88, 0.6]]}}, "density": {"method": "The volume that VASP's r²SCAN+rVV10 gave after the learned potential's quench.", "known_error": "It was 4% from the measured density (root mean square) in 45 oxide glasses and dense films.", "g_per_cm3": 9.05}, "thermal_conductivity": {"method": "Calculated by the harmonic theory of Allen and Feldman, in r²SCAN+rVV10 without spin, by our plane-wave PAW DFT code. That relaxed the cell's atoms again at its volume, to 0.003 eV/Å, and found its force constants by perturbation theory, at 500 eV and Γ. They were interpolated to 4×4×4 wavevectors, with the long-ranged forces of the Born charges. A mode's diffusivity sums its couplings to the others by the heat flux, and we gave that sum's delta function a Gaussian's standard deviation of 1.2 meV, which is four spacings of the lower half of the modes. The modes have Bose–Einstein statistics, and the structure is frozen at every temperature. Anharmonicity, the long free paths of sound waves, any electrons' heat and a film's interfaces are left out.", "known_error": "It usually reads low, and it failed its check on films. For about 55 bulk oxide glasses at room temperature, it gave a median 0.8 of the measured value, and 0.65 to 1.1 for eight in ten. About a quarter of those were measured as diffusivities, which we multiplied by our own heat capacities. For 19 oxide and nitride films the median was 0.8 too, but that range was 0.5 to 1.6, and it predicted the changes between one laboratory's films no better than assuming none. In–Zn and In–Ga–Zn oxides read 0.45 to 0.75, and no oxide of Hf or Zr could be checked. Other temperatures are nearly unchecked, and the cold values can be much lower still, as Si₃N₄'s was at 100 K.", "at_300_k_w_per_m_k": 0.827, "along_x_y_and_z_at_300_k_w_per_m_k": [0.86, 0.826, 0.796], "by_temperature_w_per_m_k": {"100 K": 0.407, "150 K": 0.559, "200 K": 0.676, "250 K": 0.764, "300 K": 0.827, "400 K": 0.908, "500 K": 0.954, "600 K": 0.981}}, "dielectric_response": {"method": "Perturbation theory in r²SCAN+rVV10 by our DFT code, on a shifted 2×2×2 mesh, with the ions' part from the harmonic modes at Γ. One soft mode can dominate that part in a cell.", "known_error": "These weren't themselves checked against measurements. In 356 oxide cells both constants were a median 2% above those of a method in VASP, whose static constant erred by about 25% against measured oxides. That one was 1.6 to 1.8 times too high for five of nine films with much La or Zr, and only 0.4 to 0.6 of the four highest measured constants, those of Nb₂O₅, SrTa₂O₆, LaLuO₃ and a bismuth borate.", "electronic_dielectric_constant": 4.25, "static_dielectric_constant": 19.0, "mean_born_charges_e": {"Al": 3.33, "Hf": 4.96, "O": -2.47}}, "run_times": ["r²SCAN+rVV10 relaxation, perturbation theory with a field and Allen–Feldman sums in our DFT code (98 atoms): 902 s on 16 vCPUs (AMD EPYC)."]}